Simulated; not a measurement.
{"what": "Modifying a surface, as before an etch: added HCl, on bare rutile TiO₂(110)", "coverage": "2 HCl molecules in the cell, which is 1.7 per nm², or 1/3 for each (1×1) cell of the unreconstructed face", "series": "The coverage changes, through 1, 2, 3, 4, 6 and 9 in the cell.", "method": "Plane-wave PAW DFT in our DFT code, with a smooth cutoff centred on 570 eV, a Γ-centred 2×2 mesh, a dipole correction, and Gaussian smearing of 0.02 eV, extrapolated to zero. Slabs and gases were relaxed in r²SCAN+rVV10. RPBE, rev-vdW-DF2 and HSE06 are single points on the r²SCAN+rVV10 structures and lattice, and of those only rev-vdW-DF2 has dispersion. The cell keeps the untreated lattice, so a modified layer can be strained. Energies have no zero-point, thermal or spin–orbit terms, and none is a barrier. Each slab's energy had a search for lower electronic states, spin-polarised ones included (a lighter one in HSE06). Each gas is the lowest of a few shapes, in each functional's own lowest spin, which needn't be the measured ground state.", "starting_surface": "Ti₃₆H₁₂O₇₈, over 114.8 Å². The slab was cut from the bulk crystal, with 3 trilayers, of which the lowest is held. Its back has split water, which stands in for the crystal below. Binding on this face swings with the number of layers. On the bare slab, split water is bound about 0.1 eV (8%) more strongly than the mean for six and seven layers, and NH₃ within 2% of it. The slab's highest filled level lies in its lower half, about 0.3 eV inside the upper half's gap.", "search": "Basin hopping with short anneals, on the learned potentials PET-MAD-XS and PET-MAD-S (1.6), which have no spin, tried 5,326 structures, with the added atoms on the surface, in its bonds and beneath it. The lowest structures at a lower coverage (repeated at other sites) and with other added elements were also tried here, first on a learned potential. The surface's own atoms could move, but none was added or lost. A structure didn't count if a molecule had come off (but for a hydride that hydrogen bonds hold), if two like added atoms had bonded, if one lay among the held atoms, or if it stood over 6 Å above the starting top. DFT calculated 16 of them and relaxed 12, with PET-MAD-S choosing the optimiser's steps. The lowest in this cell needn't be the real surface's form, nor one that it can reach.", "known_errors": "This surface's values haven't been checked against measurements. On elemental metals, r²SCAN+rVV10 overbound 14 measured adatoms by a mean 12% of their bonds (0.41 eV), and RPBE erred by 5%. Against nine measured enthalpies of reactions among main-group gases, the bare electronic energies were off by a mean 2% (0.16 eV) in r²SCAN+rVV10, 8% in RPBE, 5% in rev-vdW-DF2 and 2% in HSE06. Against four of tungsten's fluorides, which also lack spin–orbit coupling, r²SCAN+rVV10 overbound by a mean 7% (0.9 eV). Removal energies haven't been checked against measurements, and aren't etch rates. They can jump by several eV between coverages, with how well the hole heals. Of about 1,600 whose remaining atoms another calculation also reached, a fifth were over 10% lower with the rest in its lowest known form. RPBE's removal energies can be far below the others'. In one test each on Si, TiN and HfO₂, relaxing the slabs in RPBE at its own volume raised them by 1, 5 and 19% (up to 0.65 eV), which closed under a fifth of that difference. A second search, twice as hard and from another seed, ended over 0.05 eV a cell above or below the first in 3 of 78 plain overlayers, and in 33 of 76 rebuilt layers. Those 33 differed by a median 3% of the mean reaction energy (0.04 eV), and four by over 10%. On the same structures and one k-point, VASP differed from our DFT code by a mean 0.7% in both 173 reaction energies (0.01 eV) and 100 removal energies (0.03 eV).", "lowest_structure_in_r²SCAN+rVV10": "The added atoms lie on the surface, and break none of its back bonds. Still whole: 0 of the 2 HCl.", "reaction_energies_eV (negative is downhill)": [{"reaction": "HCl(g) → HCl(surface, split or whole)", "mean_from_the_starting_surface": {"r²SCAN+rVV10": -1.49, "RPBE": -0.66, "rev-vdW-DF2": -1.28, "HSE06": -1.18}, "methods_on_its_sign": "they agree", "mean_from_1_to_2_in_the_cell": {"r²SCAN+rVV10": -1.44, "RPBE": -0.62, "rev-vdW-DF2": -1.24, "HSE06": -1.13}}], "taking_off_an_atom": {"about": "The energy to take one atom of the surface into the gas, alone or with ligands from within 5 Å. PET-MAD-S ranked up to 12 unlike atoms that have enough within that reach, mostly with only their own and the nearest others, and DFT relaxed what the easiest of those left behind. That had no further search, so each value is an upper bound on its reaction's energy in this cell. A lone atom was taken from a modified site. Bonds and moves are net changes, since a like atom can drop into the hole. Only these products were tried.", "from_this_surface": [{"leaves_as": "H₂O(g)", "its_unpaired_electrons_in_r²SCAN+rVV10": 0, "energy_eV": {"r²SCAN+rVV10": 3.0, "RPBE": 2.08, "rev-vdW-DF2": 2.7, "HSE06": 2.69}, "methods_on_the_sign": "they agree", "bonds_cut": {"Ti–O": 3, "O–H": 2}, "net_bonds_gained_by_the_rest": {"Ti–Cl": 2}, "its_ligands": "It had none of its 2 ligands, and took 2 from other atoms.", "atoms_tried": 1, "largest_move_of_the_rest_Å": 2.23, "with_the_rest_in_its_lowest_known_form": {"about": "Another calculation reached a lower structure of the remaining atoms, as the surface with O replaced by 2 Cl (1 in the cell). Getting there from this one may take several hops, which weren't calculated.", "energy_eV": {"r²SCAN+rVV10": 1.63, "RPBE": 0.75, "rev-vdW-DF2": 1.4, "HSE06": 1.32}}}]}, "the_modified_layer": {"about": "All in r²SCAN+rVV10, as means over each group. For the surface's own atoms, two numbers are the values before and after the modification. Bonds are judged by distance. A back bond joins two of the starting surface's atoms, other than H and terminal groups, and counts as broken once it's 25% longer or another atom has gone into it. ICOHP (more negative for a stronger covalent bond, and not a bond energy) and the bond order ICOBI come from our DFT code's own, still provisional projection, and compare only between bonds of the same elements. Bader's charges are left out where their basins are in doubt. Löwdin's depend on the projection, and show only trends.", "added_atoms": [{"atoms": "2 Cl, bonded to 1 Ti", "height_over_those_Å": 2.27, "Bader_charge_e": -0.58, "Löwdin_charge_e": -0.34, "Cl–Ti": {"length_Å": 2.271, "ICOHP_eV": -4.35, "ICOBI": 0.89}}, {"atoms": "2 H, bonded to 1 O", "height_over_those_Å": 0.76, "Bader_charge_e": 0.62, "Löwdin_charge_e": 0.42, "H–O": {"length_Å": 0.969, "ICOHP_eV": -9.24, "ICOBI": 0.75}}], "lowest_and_highest_added_atom_over_the_starting_top_Å": [0.78, 1.21], "mean_distance_to_the_nearest_like_added_atom_Å": {"Cl": 6.48, "H": 6.48}, "the_surface's_atoms": [{"atoms": "2 O, bonded to 1 H of the added atoms", "rise_Å": 0.02, "Bader_charge_e": [-1.04, -1.23], "change_of_Löwdin_charge_e": -0.14, "back_bonds_an_atom": {"before": 2.0, "kept": 2.0}, "kept_back_bonds": {"to": "Ti", "length_Å": [1.817, 1.997], "ICOHP_eV": [-6.06, -3.7], "ICOBI": [0.989, 0.512]}}, {"atoms": "2 Ti, bonded to 1 Cl of the added atoms", "rise_Å": 0.38, "Bader_charge_e": [2.33, 2.32], "change_of_Löwdin_charge_e": -0.08, "back_bonds_an_atom": {"before": 5.0, "kept": 5.0}, "kept_back_bonds": {"to": "O", "length_Å": [1.911, 1.994], "ICOHP_eV": [-4.71, -3.87], "ICOBI": [0.727, 0.575]}}], "broken_back_bonds_in_the_cell": 0}, "levels_eV": {"about": "The edges are the highest filled and lowest empty levels on the mesh, from the vacuum over the top face. The whole slab's are often states of its untreated back, so the upper half's take only levels with a third or more of their weight above about the starting slab's middle, and can jump by 1 eV or more as a level crosses that share. They are a thin slab's, which may be surface states, and aren't the bulk's ionisation energy or electron affinity.", "edges": {"r²SCAN+rVV10": {"before": {"whole_slab": [-7.53, -5.29], "upper_half": [-7.93, -5.29]}, "after": {"whole_slab": [-7.71, -5.45], "upper_half": [-7.92, -5.39]}}, "HSE06": {"before": {"whole_slab": [-8.27, -4.87], "upper_half": [-8.65, -4.87]}, "after": {"whole_slab": [-8.45, -5.04], "upper_half": [-8.67, -4.99]}}}, "rise_of_the_vacuum_level_over_the_held_atoms'_potential": {"r²SCAN+rVV10": 0.22, "RPBE": 0.27, "rev-vdW-DF2": 0.19, "HSE06": 0.23}}, "other_structures": {"others_that_r²SCAN+rVV10_relaxed_to_within_0.01_to_0.2_eV_a_cell": 5, "some_with_other_sites_or_bonds (which needn't be the next lowest)": [{"r²SCAN+rVV10_energy_above_this_one_eV_a_cell": 0.08, "added_atoms": "2 Cl bonded to 1 Ti; 2 H bonded to 1 O. Broken bonds of the surface's own: 1."}]}, "structure": {"about": "Relaxed in r²SCAN+rVV10, in Cartesian Å, and without its 84 deepest atoms.", "cell": [[10.972, 0.0, 0.0], [3.312, 10.46, 0.0], [0.0, 0.0, 30.0]], "added": ["Cl 4.87 3.35 13.28", "Cl 12.01 8.58 13.28", "H 6.32 1.37 12.86", "H 2.49 6.60 12.86"], "others": ["O 2.85 6.12 12.09", "O 6.68 0.89 12.09", "O 9.05 2.60 12.05", "O 5.22 7.83 12.05", "O 11.47 4.37 12.05", "O 7.64 9.60 12.05", "Ti 4.79 3.46 11.02", "Ti 11.93 8.69 11.02", "Ti 10.27 3.47 11.00", "Ti 6.44 8.70 11.00", "O 7.63 7.08 10.95", "O 11.46 1.85 10.95", "O 9.08 5.10 10.93", "O 5.25 10.33 10.93", "O 5.25 5.35 10.91", "O 9.08 0.12 10.90", "O 2.85 3.59 10.90", "O 9.99 8.82 10.90", "Ti 4.14 7.01 10.86", "Ti 7.97 1.78 10.86", "Ti 8.75 10.38 10.86", "Ti 12.58 5.15 10.86", "O 6.73 3.36 10.85", "O 11.45 6.81 10.85", "O 2.90 8.59 10.85", "O 4.30 1.58 10.85", "Ti 3.33 10.45 10.59", "Ti 7.16 5.22 10.59", "Ti 2.40 1.73 10.59", "Ti 9.54 6.96 10.59", "O 5.26 7.83 9.52", "O 9.09 2.60 9.52", "O 11.45 4.33 9.52", "O 7.62 9.56 9.52", "O 2.89 6.06 9.52", "O 6.72 0.83 9.52", "O 11.92 8.71 8.85", "O 4.78 3.48 8.85", "O 7.17 5.25 8.82", "O 0.03 0.02 8.82", "O 2.37 1.73 8.82", "O 9.51 6.96 8.82"]}, "run_times": ["r²SCAN+rVV10 relaxation of the starting surface in our DFT code, with other functionals' single points (126 atoms): 2,396 s on 16 vCPUs (Intel Xeon).", "r²SCAN+rVV10 relaxations of a gas in our DFT code, with other functionals' single points, 2 runs (2 to 3 atoms): 291 to 800 s each on 8 vCPUs (AMD EPYC).", "relaxations with the treatment undone, on the learned potential PET-MAD-S (1.6): 28 s on 16 vCPUs (Intel Xeon).", "HSE06 single points in our DFT code, from r²SCAN+rVV10's states, 2 runs (126 to 127 atoms): 1,237 to 1,768 s each on 32 vCPUs (Intel Xeon).", "basin hopping on the learned potentials PET-MAD-XS and PET-MAD-S (1.6), 2 runs (130 atoms): 1,705 to 1,952 s each on 16 vCPUs (AMD EPYC).", "r²SCAN+rVV10 relaxations of a coverage's candidates in our DFT code, with other functionals' single points (130 atoms): 2,165 s on 16 vCPUs (AMD EPYC).", "relaxations with a learned potential, and not DFT, 2 runs (130 atoms): 2 to 3 s each on one shared H100.", "r²SCAN+rVV10 relaxations of the surfaces that products leave behind, in our DFT code, with other functionals' single points (127 atoms): 793 s on 16 vCPUs (AMD EPYC 9R45)."]}